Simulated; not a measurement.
{"formula": "Zr3CoIn", "space_group": "C2/m", "property": "altermagnetism and spin splitting", "method": {"name": "r²SCAN", "program": "dft", "known_error": "Its classing of a given order agreed with a second analysis for all 137 antiferromagnets in our tests, so it is as sure as the calculated order and structure."}, "notes": ["The remaining notes are on the crystal's structure and ground state.", "r²SCAN puts the magnetic metals Cr, Fe and Co too low in energy beside many of their compounds, so one that has been made can seem unstable, most of all where that element is among its competing phases.", "r²SCAN can give a metal moments that are too large, or that the real one lacks, and can choose the wrong order."], "caution": "The crystal's structure or ground state is in some doubt; see the notes after the results.", "values": {"is_altermagnet": false, "largest_spin_moment_within_a_sphere_μB": 1.01}, "structure": {"cell": {"a": 11.138, "b": 3.312, "c": 11.375, "beta": 103.15}, "sites": [["Zr", "4i", 0.006, 0, 0.3193], ["Zr", "4i", 0.2856, 0, 0.7574], ["Zr", "4i", 0.3826, 0, 0.0753], ["Co", "4i", 0.0854, 0, 0.094], ["In", "4i", 0.3503, 0, 0.4673]], "relaxed_in": "r²SCAN", "starting_structure": "a calculated one from the Alexandria database"}, "ground_state": {"method": "r²SCAN", "program": "dft", "energy_above_hull_meV_per_atom": 113, "magnetic_order": "antiferromagnetic", "kind_of_order_is_decided_in_this_method": false}, "notes_on_the_results": {"notes": ["In the calculated order, spins are parallel out to 8.82 Å, and opposed in all of the Co–Co pairs at 9.28 Å and in none at 9.49 Å. The real crystal's pattern can be another.", "It isn't an altermagnet, since a translation takes one spin's atoms to the other's, which makes the two spins' bands the same at every k-point. None of the orders that were searched is one.", "The remaining notes are on the crystal's structure and ground state.", "The magnetic order is undecided, since the lowest states are too close to rank with confidence."]}}